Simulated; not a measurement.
{"formula": "Fe2RhPd", "space_group": "P4/mmm", "property": "optical response and colour of a metal", "method": {"name": "r²SCAN", "program": "dft", "known_error": "In our tests on 21 metals, its reflectance near 633 nm missed the measured one by 4 percentage points in the median, but by 19 to 28 in copper, TiN and AuAl₂, and in an earlier test by 38 in VN."}, "notes": ["The spectrum is that of independent particles, without local fields or spin–orbit coupling. The free electrons' damping isn't calculated, but taken as 0.1 eV. The transitions between bands are smeared by 0.1 eV, and their lifetimes, which would smooth peaks and dips, are left out.", "A reflectance is a flat surface's at normal incidence, and the colour is that of its mirror reflection in daylight. They and ε are means over polarisations. The film is free-standing and has that mean ε, and the sunlight is AM1.5G. The sphere is far smaller than the wavelength, and a value for a range is a mean over photon energy.", "These are the figures of the magnetic order that is given, and can change much with that order. The plasma energy and colour can be far off if the moments are false.", "The lowest plasmon is taken as the first energy at which ε₁ rises through zero with an ε₂ under 2, or under 5 if that zero is sharp.", "The remaining notes are on the crystal's structure and ground state.", "r²SCAN puts the magnetic metals Cr, Fe and Co too low in energy beside many of their compounds, so one that has been made can seem unstable, most of all where that element is among its competing phases.", "r²SCAN can give a metal moments that are too large, or that the real one lacks, and can choose the wrong order."], "caution": "The crystal's structure or ground state is in some doubt; see the notes after the results.", "values": {"unscreened_plasma_energy_of_free_electrons_eV": 5.82, "polarisation_of_plasmon_and_onset": "none, as they are those of the mean ε", "lowest_plasmon_eV": null, "interband_onset_eV": null, "reflectance_percent": {"450 nm": 57, "550 nm": 56, "633 nm": 56, "650 nm": 57}, "permittivity_at_633_nm": {"ε1": -0.67, "ε2": 23}, "interband_ε2": {"0.5 eV": 35, "0.75 eV": 27, "1 eV": 27, "1.25 eV": 30, "1.5 eV": 27, "2 eV": 22, "3 eV": 18, "5 eV": 5.9}, "plasmonic_quality_−ε1/ε2_at_633_nm": 0.03, "colour_CIELAB": {"L*": 80, "a*": 0, "b*": -1, "C*": 1}, "sunlight_absorbed_by_an_opaque_piece_percent": 38, "daylight_through_a_10_nm_film_percent": 19, "width_of_hyperbolic_range_eV": 0.0, "absorption_of_a_small_sphere_in_water_um2_per_um3": {"400 to 700 nm": 12, "700 to 1350 nm": 5.0}, "mean_interband_ε2_from_800_to_2500_nm": 28}, "structure": {"cell": {"a": 2.829, "c": 6.84}, "sites": [["Fe", "2g", 0, 0, 0.2402], ["Rh", "1c", 0.5, 0.5, 0], ["Pd", "1d", 0.5, 0.5, 0.5]], "relaxed_in": "r²SCAN", "starting_structure": "a calculated one from the Alexandria database"}, "ground_state": {"method": "r²SCAN", "program": "dft", "energy_above_hull_meV_per_atom": 63, "magnetic_order": "ferromagnetic", "kind_of_order_is_decided_in_this_method": false}, "notes_on_the_results": {"notes": ["The free electrons' plasma energy is 5.82 eV (5.8 across c and 5.9 along c). The mean ε₁ first rises through zero at 2.04 eV, but with an ε₂ of 23 that is too damped to count as a plasmon. The mean ε has no plasmon up to 24 eV. By axis, the lowest plasmons are: none under 8 eV (a zero at 1.12 eV is too damped) across c and 7.82 eV (a zero at 1.93 eV is too damped) along c.", "The mean ε₂ of the transitions between bands is already over 1 at 0.3 eV, the lowest energy that is looked at, so no onset is given.", "At 633 nm, by axis, ε is −1.3 + 24i across c and 0.56 + 19i along c. Depending on the polarisation, it reflects 58% across c and 53% along c, a contrast of 5 points.", "The absorption of a small sphere of it in water has no strong, clear peak between 0.5 and 5 eV, but rises to 87 μm² per μm³ by 5 eV. The sphere's plasmon needs ε₁ near −3.5 and a small ε₂.", "From 1.94 eV to 2.35 eV, ε₁ is negative for one polarisation and positive for another, and that is the widest of several such stretches. But to count as hyperbolic it has to be larger in size than ε₂ in both, and no such range is 0.05 eV wide. Within that stretch it comes nearest at 2.20 eV, where ε is −1.5 + 23i across c and 2.6 + 22i along c.", "The remaining notes are on the crystal's structure and ground state.", "The magnetic order is undecided, since the lowest states are too close to rank with confidence.", "The ground state leaves out spin–orbit coupling, which is strong on Rh, and can change or remove the moments, and with them the order and any gap."]}, "run_times": {"this_property": ["r²SCAN single point with independent-particle optics (4 atoms, 3,888 k-points, 77 bands, k·p interpolation between the k-points, spin-polarised): 4.1 min on 4 vCPUs (AMD EPYC)."]}}